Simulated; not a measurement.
{"formula": "W3B", "space_group": "Cmcm", "property": "Bader charges", "method": {"name": "r²SCAN, with Bader's analysis of the density", "program": "our DFT code", "known_error": "In our tests on over 100 crystals, our DFT code's and VASP's mean charges of an element differed by 0.01 e in the median, and by about 0.3 e at most, in perchlorates, where our DFT code's match a calculation with all the electrons."}, "notes": ["Sites are numbered by element in the order of the structure's list, and are given only where an element's atoms differ by 0.05 e or more.", "A Bader charge is not an oxidation state: in a salt it's usually smaller, and in an alloy it also counts how the atoms share the space.", "Our own script averages the atoms' charges, and gives any maximum of the density on a bond between two like atoms of a non-metal or metalloid to those atoms.", "Electrons between the atoms, as in an electride, count as an atom's unless the density has a maximum there.", "The values leave out spin–orbit coupling."], "structure": {"cell": {"a": 3.122, "b": 9.219, "c": 7.377}, "sites": [["W", "4c", 0, 0.0607, 0.25], ["W", "8f", 0, 0.356, 0.0573], ["B", "4c", 0, 0.7559, 0.25]], "relaxed_in": "r²SCAN", "starting_structure": "a calculated one from the Alexandria database"}, "values": {"mean_charges_e": {"W": 0.38, "B": -1.13}, "charges_of_unlike_sites_e": {"W1": 0.44, "W2": 0.34}, "mean_basin_volumes_Å3": {"W": 14.6, "B": 9.3}}, "ground_state": {"method": "r²SCAN", "program": "our DFT code", "energy_above_hull_meV_per_atom": 77, "magnetic_order": "none"}, "run_times": {"this_property": ["Our DFT code, r²SCAN single point with Bader charges (8 atoms, 800 k-points): 32 s on 4 vCPUs (AMD EPYC)."]}}